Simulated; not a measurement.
{"formula": "Ca2Zn15Ga2", "space_group": "R-3m", "property": "dilute substitutional solute", "of": {"solute": "Nb"}, "method": {"name": "r²SCAN supercell, relaxed in a fixed cell and corrected for its strain", "program": "dft", "known_error": "In pure non-magnetic metals, plain r²SCAN missed 22 measured heats of solution by 0.13 eV on average and up to 0.5, 32 changes of volume by 0.6 Å³ and up to 3.8, with transition metals' the worst, and 18 bindings with a vacancy by 0.07 eV and up to 0.2, and all three heats at saturation were 0.3 to 0.7 eV too high; no compound was checked."}, "notes": ["One atom of Nb took the place of one of Ga or Ca or Zn in a supercell of 76 atoms that repeats every 11.3 Å, and the atoms were relaxed in the fixed cell. Each of five unlike sites was calculated.", "An element's sites are numbered in the order in which the structure lists them."], "values": {"replaces": "Ga", "heat_of_solution_from_its_element_eV": 0.66, "chemical_potential_of_the_replaced_atom_for_that_heat_from_its_element_eV": -0.25, "heat_of_solution_at_saturation_eV": 1.45, "change_of_volume_Å3_per_solute_atom": 4.6}, "structure": {"cell": {"a": 9.006, "c": 12.978}, "sites": [["Ca", "6c", 0, 0, 0.3365], ["Zn", "9d", 0.5, 0, 0.5], ["Zn", "18f", 0.3039, 0, 0], ["Zn", "18h", 0.1626, 0.8374, 0.4902], ["Ga", "6c", 0, 0, 0.0983]], "relaxed_in": "r²SCAN", "starting_structure": "a calculated one from the Alexandria database"}, "ground_state": {"method": "r²SCAN", "program": "dft", "energy_above_hull_meV_per_atom": 38, "magnetic_order": "none"}, "notes_on_the_results": {"notes": ["Its heat of solution on Ga is 0.66 eV, counted from bcc Nb (space group Im-3m). By these energies the host lies above a mixture of other phases, and so can't grow in equilibrium. The conditions that those would set stand in for its growth, with a chemical potential, counted from the element at 0 K, of −0.25 eV for Ga. The heat would be 0.82 eV on Ca, 0.91 eV on Zn1, 1.32 eV on Zn2 and 1.54 eV on Zn3. At saturation the heat on Ga is 1.45 eV, with chemical potentials, counted from the elements at 0 K, of −0.79 eV for Nb and −0.25 eV for Ga, in equilibrium with solid Ca₄Zn₅₁ from the Materials Project, solid CaZnGa₃ from Alexandria, solid CaZn₂Ga₂ from Alexandria and solid NbZn₂Ga from OQMD. That heat depends on how stable solid CaZnGa₃, solid CaZn₂Ga₂ and solid NbZn₂Ga really are, for which only a predicted structure was used. The higher the heat at saturation, the less dissolves. The host lies 38 meV per atom above its competing phases of other formulas, and is taken as level with them for the chemical potentials, which is a convention: setting them by the host and some of those phases could move a heat by many times that much.", "With the Nb on Ga, relaxing moves the nearest atoms: 1 Ga by 0.15 Å outwards; 12 Zn by 0.04 Å inwards on average. The Nb ends 0.14 Å off the site, and as nearest neighbours has 1 Ga at 2.56 Å and 12 Zn at 2.78 to 2.92 Å. By the cell's stress and the host's bulk modulus, each atom of Nb would swell the crystal by 4.6 Å³, or 29% of a mean atom's volume. The Nb has next to no moment.", "On Ca the Nb would change the volume by −15.7 Å³, has next to no moment, and has 1 Ga at 2.74 Å and 18 Zn at 3.00 to 3.64 Å. On Zn1 it would change the volume by +12.5 Å³, has next to no moment, and has 8 Zn at 2.64 Å and 2 Ga at 2.75 Å. On Zn2 it would change the volume by +10.2 Å³, has a moment of 0.50 μB, and has 8 Zn at 2.64 to 2.75 Å and 2 Ga at 2.84 Å. On Zn3 it would change the volume by +11.0 Å³, has a moment of 0.59 μB, and has 8 Zn at 2.64 to 2.75 Å and 1 Ga at 2.73 Å.", "No site between the atoms was calculated. Each cell was relaxed again after the Nb had been pushed 0.3 Å off its place, so that no symmetry could hold it. That gained no more than 0.02 eV. A lower form may still have been missed. Zero-point motion and the entropy of vibrations are left out."]}, "run_times": {"this_property": ["Choice of a supercell: 2 s on 16 vCPUs (Intel Xeon).", "r²SCAN single point, 13 runs: from 16 s (19 atoms, 500 k-points) to 16 min (76 atoms, 5×5×5 k-mesh, spin-polarised) on 16 vCPUs, summing to 46 min.", "r²SCAN relaxation in a fixed cell, 17 runs (76 atoms, 3×3×3 k-mesh): from 50 s (5 steps) to 13 min (spin-polarised, 5 steps) on 16 vCPUs, summing to 66 min.", "Together these used 30 vCPU-hours.", "Its runs, timed or not, include those on the perfect crystal, but not any shared ones behind its elements' energies and its competing phases."]}}